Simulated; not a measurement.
{"step": "CH3N* → CH2N* + H*", "face": "Ru(0001)", "about": "Part of a network of reactions for the thermal atomic layer deposition of Ru on itself. The slab was cut from the crystal at rev-vdW-DF2's lattice (a = 2.711, c = 4.276 Å), and is 6.4 Å thick, with its lowest 50% of atoms held. In rev-vdW-DF2's tests of this slab with Cl, CO and an adatom, a finer k-mesh than the energies' moved an energy of adsorption by up to 0.01 eV (0.5%), a wider cell (where the site was the same) by 0.01 eV (0.6%), and more held layers by 0.07 eV (3.3%), where the percentages are of those energies' mean size.", "method": "Plane-wave PAW DFT in our DFT code. rev-vdW-DF2 made the structures and vibrations, from starts that learned potentials proposed, and r²SCAN+rVV10, optB88-vdW and RPBE are single points on those structures. optB88-vdW is close kin to rev-vdW-DF2, so their agreement shows little, and RPBE has no dispersion, so it binds large fragments too weakly. A star marks what is adsorbed. Each fragment is alone in its cell on a clean face, where a film that grows is crowded and rough. Energies are electronic, with no zero-point energy unless they say so. The slab is Ru64, with its lowest 32 atoms held, in a cell of 1.02 nm² by 22.5 Å, with a dipole correction. Its k-mesh is 2×2 shifted for structures and 3×3 shifted for energies, which are extrapolated from a Gaussian smearing of 0.2 eV. Each energy had a search for lower electronic states. rev-vdW-DF2's also tested for a magnet, and the other methods have spin only where it found one. Wavenumbers are with the slab held still, so by the reduced mass the stretch of a bond to one of its atoms is too low, by up to about half where that atom is much the lighter. Reactants and products are each at their lowest found, and apart, from runs that aren't among those timed here. Atoms count as bonded within 1.22 times the sum of their covalent radii plus 0.1 Å, and hollows of different stacking aren't told apart.", "search": "The learned potential PET-MAD began 18 scans and 40 guesses with the bonds half made, and refined the lowest, which it also tried at 24 other places. Another learned potential climbed from 32 copies of the lowest tops. DFT tried 2 of the lowest paths, and a lower one may exist. Moves between sites and conformers are taken to be faster than the step. One calculator jumped between all these structures, which is the likely cause of any warning on its trajectory's energy.", "known_errors": ["Against 15 barriers of small molecules on Ru, Rh, Ir and NiAl, derived from measurements (three are those of functionals that match molecular beams, one of them RPBE), the mean absolute error was 0.41 eV (46% of the mean size) in rev-vdW-DF2, 0.50 (55%) in r²SCAN+rVV10, 0.35 (39%) in optB88-vdW and 0.16 (18%) in RPBE. On average rev-vdW-DF2 put the 7 from the gas 0.56 eV (77%) too low, the 5 splittings on the surface 0.29 eV (31%) too low and the 3 recombinations 0.28 eV (22%) too high. In rev-vdW-DF2, 29 differences between them of over 0.2 eV (0.87 on average) were 58% off, and 86% had the right sign. So rev-vdW-DF2 missed our pass mark (0.2 eV and 25%, with differences under 50% off and 85% right in sign). RPBE met it. Trends between faces are barely tested. No measured case had a halogen, a precursor or a large ligand, or was on Mo or a silicide.", "A random 162 steps were searched again on PET-MAD alone, about three times as hard and from another seed. In rev-vdW-DF2 its top was over 0.1 eV lower (about 14% of a typical barrier) in 24, and that much higher in 11. Only 10 of the lower ones were converged saddles that lead to the products, and those were at most 0.5 eV lower.", "As a test of the program alone, VASP made r²SCAN+rVV10 single points on the same structures for 1099 steps of smaller fragments without spin. Its barriers differed from our DFT code's by a mean 0.004 eV (0.6% of their mean size), and by at most 0.03."], "outcome": "The top is a saddle that was converged on DFT's forces, with a negative curvature along its mode. DFT relaxations from its two sides gave the structures before and after it. Those could stop at 0.05 eV/Å, so either may be a shelf and no true minimum.", "top_above_the_reactants_eV": {"rev-vdW-DF2": 0.69, "r²SCAN+rVV10": 0.64, "optB88-vdW": 0.79, "RPBE": 0.83, "range": "0.19 eV, 26% of their mean size (0.15 eV without RPBE)"}, "reaction_energy_eV": {"rev-vdW-DF2": -0.04, "r²SCAN+rVV10": -0.13, "optB88-vdW": 0.06, "RPBE": 0.12, "range": "0.25 eV, of values near zero (0.19 eV without RPBE)", "signs": "differ"}, "rates": {"about": "By transition-state theory, at kT/h over the highest in free energy of the top and the two sides, with no tunnelling, diffusion or count of equivalent paths. Where two fragments meet, a constant is per site, and is to be multiplied by both coverages. The adsorbate's atoms vibrate harmonically on a rigid slab, with imaginary modes and those under 50 cm⁻¹ raised to that, which understates the entropy of what is loosely bound.", "°C": [200, 300, 400], "forward": {"rev-vdW-DF2_zero_point_change_to_the_top_eV": -0.15, "rev-vdW-DF2_prefactor_over_the_top_at_300_°C_per_s": "3.2e+12", "log10_rate_constant_per_s": {"rev-vdW-DF2": [6.7, 7.7, 8.5], "r²SCAN+rVV10": [7.2, 8.2, 8.9], "optB88-vdW": [5.6, 6.8, 7.7], "RPBE": [5.2, 6.5, 7.4], "range": [2.0, 1.7, 1.5], "range_without_RPBE": [1.6, 1.4, 1.2]}}, "backward": {"rev-vdW-DF2_zero_point_change_to_the_top_eV": 0.0, "rev-vdW-DF2_prefactor_over_the_top_at_300_°C_per_s": "1.2e+13", "log10_rate_constant_per_s": {"rev-vdW-DF2": [5.3, 6.7, 7.7], "r²SCAN+rVV10": [4.9, 6.4, 7.4], "optB88-vdW": [5.2, 6.7, 7.6], "RPBE": [5.5, 6.9, 7.8], "range": [0.6, 0.5, 0.4], "range_without_RPBE": [0.4, 0.3, 0.3]}}}, "in_rev-vdW-DF2": {"apart": {"CH3N*": "N to 3 Ru", "CH2N*": "C to 1 Ru; N to 3 Ru", "H*": "H to 3 Ru"}, "along_the_path": {"before": {"eV_against_the_top_on_the_structures_mesh": -0.65, "parting_C1–H4_Å": 1.1, "bonded": "N to 3 Ru"}, "top": {"eV_against_the_top_on_the_structures_mesh": 0.0, "parting_C1–H4_Å": 1.55, "bonded": "C to 1 Ru; H to 1 Ru; N to 3 Ru"}, "after": {"eV_against_the_top_on_the_structures_mesh": -0.59, "parting_C1–H4_Å": 2.58, "bonded": "C to 1 Ru; H to 3 Ru; N to 3 Ru"}}, "at_the_top": {"bonds_to_the_slab_Å": {"C1–Ru(s)": [2.25], "H4–Ru(s)": [1.69], "N5–Ru(s)": [2.01, 2.01, 2.09]}, "own_bonds_Å": {"C1–H2": 1.1, "C1–H3": 1.1, "C1–N5": 1.39}, "bader_charge_e": -0.59, "bader_charges_e": {"C1": 0.34, "H2": 0.07, "H3": 0.07, "H4": -0.04, "N5": -1.03}, "work_function_eV": {"clean": 5.3, "with_it": 4.73}, "d_band_centre_of_the_bonded_atoms_when_clean_eV": -1.46, "largest_move_of_a_slab_atom_Å": 0.13, "wavenumbers_cm-1": "858i 180 266 281 415 465 468 880 1086 1114 1173 1421 1787 2966 3055", "structure_Å": "C1 0.00 0.00 2.24; H2 0.56 0.75 2.82; H3 -0.36 -0.86 2.82; H4 1.24 -0.72 1.65; N5 -0.87 0.50 1.28; Ru(s) 0.63 -0.36 0.12; Ru(s) -2.21 -0.38 0.07; Ru(s) -0.78 2.10 0.07"}}, "run_times": ["a search for a fragment's poses with the learned potential PET-MAD (69 atoms): 126 s on 16 vCPUs (AMD EPYC).", "a search for a step's saddles with the learned potential PET-MAD (69 atoms): 757 s on 16 vCPUs (AMD EPYC).", "rev-vdW-DF2 search for a saddle and its ends in our DFT code, with the learned potential PET-MAD choosing the steps (69 atoms): 488 s on 16 vCPUs (AMD EPYC).", "rev-vdW-DF2 relaxation of a slab in our DFT code (64 atoms): 29 s on 16 vCPUs (AMD EPYC).", "rev-vdW-DF2 single point on a slab in our DFT code, with a search for lower electronic states, 3 runs (64 to 69 atoms): 16 to 312 s each on 16 vCPUs (AMD EPYC).", "r²SCAN+rVV10 single point on a slab in our DFT code, with a search for lower electronic states, 2 runs (64 to 69 atoms): 130 to 208 s each on 16 vCPUs (AMD EPYC).", "optB88-vdW single point on a slab in our DFT code, with a search for lower electronic states, 2 runs (64 to 69 atoms): 32 to 70 s each on 16 vCPUs (AMD EPYC).", "RPBE single point on a slab in our DFT code, with a search for lower electronic states, 2 runs (64 to 69 atoms): 24 to 46 s each on 16 vCPUs (AMD EPYC).", "searches for saddles and their ends with a learned potential, and not DFT (69 atoms): 22 s on one shared H100.", "rev-vdW-DF2 force constants of an adsorbate by finite differences in our DFT code (69 atoms): 441 s on 16 vCPUs (AMD EPYC)."]}